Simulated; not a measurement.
{"formula": "VSe2", "space_group": "R3m", "property": "electric field gradients and quadrupole couplings", "method": {"name": "r²SCAN+rVV10", "program": "dft", "known_error": "In our tests on 74 crystals, none a known magnet or with a U, 83 quadrupole couplings lay typically 10% from the measured ones, but small ones can be far off, and in four salts with nearly degenerate d orbitals Fe's Mössbauer splittings were mostly 1.6 to 3 times too large."}, "notes": ["The gradients are for atoms at rest. Vzz is the tensor's principal value of largest size. A coupling is the size of eQVzz/h, for the isotope's tabulated quadrupole moment Q (Stone, IAEA, INDC(NDS)-0833, 2021). A site's number counts its element's sites in the structure's order.", "The gradients are those of the magnetic state, whose order, uneven filling of the orbitals or slight distortion can give a site a gradient or an asymmetry that the structure's symmetry forbids. Where it makes a site's atoms differ, the largest is given. An NQR line leaves out the hyperfine field of that order, which would split it.", "The remaining notes are on the crystal's structure and ground state.", "Without a U, the gap in r²SCAN+rVV10 of a compound with moments on an open d shell can be several times too narrow.", "r²SCAN+rVV10 can choose the wrong magnetic order, or give one to a crystal that really has none."], "caution": "The crystal's structure or ground state is in some doubt; see the notes after the results.", "values": {"sites": {"V": {"Vzz_1e21_V_per_m2": -5.51, "asymmetry": 0.0, "Vzz_axis": "along c", "isotope": "51V", "quadrupole_coupling_size_MHz": 6.93, "highest_NQR_line_MHz": 1.49}, "Se1": {"Vzz_1e21_V_per_m2": -9.91, "asymmetry": 0.0}, "Se2": {"Vzz_1e21_V_per_m2": -9.71, "asymmetry": 0.0}}}, "structure": {"cell": {"a": 3.336, "c": 19.167}, "sites": [["V", "3a", 0, 0, 0], ["Se", "3a", 0, 0, 0.2509], ["Se", "3a", 0, 0, 0.416]], "relaxed_in": "r²SCAN+rVV10", "starting_structure": "a guess, made by putting other elements into another crystal's structure, and relaxing or resizing it with learned potentials"}, "ground_state": {"method": "r²SCAN+rVV10", "program": "dft", "energy_above_hull_meV_per_atom": 5, "magnetic_order": "antiferromagnetic", "kind_of_order_is_decided_in_this_method": false}, "notes_on_the_results": {"notes": ["By Löwdin's projections, V's d orbitals hold 3.82 electrons, and dxy + dx²−y² − (dxz + dyz)/2 − dz² is −0.13, with z along the axis of Vzz. These counts move charge from anions to cations, so they compare only between sites with like neighbours, and to about 0.03 electron. A positive imbalance makes Vzz more positive, but uneven p orbitals, which aren't counted, often outweigh it.", "The remaining notes are on the crystal's structure and ground state.", "The magnetic order is undecided, since the lowest states are too close to rank with confidence.", "The gap depends on the order: in r²SCAN+rVV10 and on the same k-points, another state, with a net moment of 1.0 μB per formula unit, has a gap that is 0.11 eV narrower."]}, "run_times": {"this_property": ["r²SCAN+rVV10 single point with electric field gradients (6 atoms, 361 k-points, spin-polarised): 32 s on 4 vCPUs (AMD EPYC).", "r²SCAN+rVV10 single point (6 atoms, 361 k-points, spin-polarised): 40 s on 4 vCPUs (AMD EPYC).", "Together these used 4.8 vCPU-minutes."]}}